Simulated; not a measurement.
{"formula": "MoO(SO4)", "space_group": "P-1", "property": "electronic permittivity and Born charges", "method": {"name": "HSE06 perturbation theory, with the ions held, on the structure from r²SCAN+U (U = 2.7 eV on Mo), in its magnetic order", "program": "dft", "known_error": "In our tests of HSE06 on 15 magnetic insulators, beside four in which it gave no value or didn't finish, the electronic permittivity was typically 6% from the measured one, and no crystal's mean error was much over 10%, except in two compounds of Eu, whose values were 20 and 51% too high, but no tested crystal had a moment on a 4d or 5d metal."}, "notes": ["The indices and the reflectance, at normal incidence, hold well below the gap and above the vibrations, and the polarisability is by Clausius and Mossotti's relation. A single permittivity is a mean over directions, and the single index and the reflectance follow from the mean electronic permittivity. The principal indices are listed lowest first, and the birefringence is their spread.", "Tensors have x along a and y in the plane of a and b, and a Born tensor is that of the atom at its site's listed position, with a row for each direction of the field. An element's sites are numbered in the structure's order.", "The structure's stability wasn't tested in HSE06.", "The remaining notes are on the crystal's structure and ground state.", "The gap in r²SCAN+U may be too narrow, but a U on Mo or W can also open a gap in a crystal that is really a metal.", "r²SCAN+U can choose the wrong magnetic order, or give one to a crystal that really has none."], "caution": "Some of these results are doubtful; see the notes after them.", "values": {"electronic_permittivity": 5.11, "refractive_index": 2.26, "principal_refractive_indices": [1.759, 1.818, 2.988], "birefringence": 1.229, "reflectance_below_the_gap": 0.149, "electronic_polarisability_Å3_per_formula_unit": 12.1, "electronic_permittivity_tensor": [[3.85, -0.8, -1.63], [-0.8, 3.95, 1.81], [-1.63, 1.81, 7.53]], "born_charges_e": [{"site": "Mo1", "mean": 6.43, "tensor": [[5.36, -1.92, -1.32], [0.09, 5.26, 1.75], [-0.38, 2.82, 8.68]]}, {"site": "Mo2", "mean": 3.51, "tensor": [[2.37, -0.45, 0.25], [-0.06, 4.55, -0.04], [1.68, 1.29, 3.6]]}, {"site": "S", "mean": 4.58, "tensor": [[4.78, -0.05, 0.03], [-0.15, 4.54, -0.35], [0.35, -0.23, 4.42]]}, {"site": "O1", "mean": -2.34, "tensor": [[-0.9, 1.0, 1.23], [0.06, -1.91, -1.51], [0.15, -2.53, -4.21]]}, {"site": "O2", "mean": -1.8, "tensor": [[-2.41, -0.68, 1.09], [-0.73, -1.27, 0.47], [0.9, 0.34, -1.7]]}, {"site": "O3", "mean": -1.7, "tensor": [[-1.1, -0.49, -0.29], [-0.55, -2.24, -0.94], [-0.45, -1.05, -1.77]]}, {"site": "O4", "mean": -1.92, "tensor": [[-3.0, 0.75, -1.08], [0.66, -1.27, 0.46], [-1.05, 0.4, -1.49]]}, {"site": "O5", "mean": -1.79, "tensor": [[-1.24, 0.66, -0.45], [0.69, -2.76, 1.01], [-0.55, 1.01, -1.39]]}]}, "structure": {"cell": {"a": 5.181, "b": 5.268, "c": 7.367, "alpha": 110.07, "beta": 108.97, "gamma": 92.44}, "sites": [["Mo", "1a", 0, 0, 0], ["Mo", "1g", 0, 0.5, 0.5], ["S", "2i", 0.396, 0.1415, 0.7522], ["O", "2i", 0.0645, 0.2954, 0.236], ["O", "2i", 0.2946, 0.1865, 0.9258], ["O", "2i", 0.2767, 0.8687, 0.5865], ["O", "2i", 0.2987, 0.8258, 0.164], ["O", "2i", 0.3351, 0.3565, 0.6688]], "relaxed_in": "r²SCAN+U (U = 2.7 eV on Mo)", "starting_structure": "a calculated one from the Alexandria database"}, "ground_state": {"method": "r²SCAN+U", "program": "dft", "energy_above_hull_meV_per_atom": 0, "magnetic_order": "antiferromagnetic"}, "notes_on_the_results": {"notes": ["Those differ slightly, which adds to the error of any difference between the runs, and can by itself fail a check.", "The field's k-mesh was a little too coarse. So HSE06's response is corrected by half of the change that PBEsol+U shows from that mesh to a converged one, since HSE06's electronic permittivity changed by about that share in our tests. Uncorrected, the mean electronic permittivity is 5.06."]}, "run_times": {"this_property": ["HSE06 single point (28 atoms, 3×3×3 k-mesh, spin-polarised): 9.4 min on 16 vCPUs (AMD EPYC).", "HSE06 DFPT permittivity and Born charges with their ground state (28 atoms, 3×3×3 k-mesh, spin-polarised): 41 min on 32 vCPUs (AMD EPYC).", "PBEsol+U single point, 3 runs (28 atoms, spin-polarised): from 8 s (36 k-points) to 19 s (120 k-points) on 16 vCPUs (AMD EPYC), summing to 35 s.", "PBEsol+U search for the lowest filling of the orbitals (28 atoms, 8 k-points, spin-polarised, light settings): 22 s on 4 vCPUs (AMD EPYC).", "PBEsol+U single point with band energies, 2 runs (28 atoms, 120 k-points, spin-polarised): 22 s (bands at 32 k-points) and 48 s (bands at 125 k-points) on 16 vCPUs (AMD EPYC).", "PBEsol+U DFPT permittivity and Born charges with their ground state (28 atoms, 3×3×3 k-mesh, spin-polarised): 2.6 min on 16 vCPUs (AMD EPYC).", "PBEsol+U DFPT permittivity and Born charges with their ground state (28 atoms, 48 k-points, 5×5×5 k-mesh for the density and further k-points of its own for the field's response, spin-polarised): 3.7 min on 16 vCPUs (AMD EPYC).", "Together these used 26 vCPU-hours."]}}